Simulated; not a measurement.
{"formula": "RbU(PO4)2", "space_group": "P-3m1", "property": "Bader charges", "method": {"name": "r²SCAN+U (U = 1 eV on uranium), with Bader's analysis of the density", "program": "our DFT code", "known_error": "In our tests on over 100 crystals, our DFT code's and VASP's mean charges of an element differed by 0.01 e in the median, and by about 0.3 e at most, in perchlorates, where our DFT code's match a calculation with all the electrons."}, "notes": ["Sites are numbered by element in the order of the structure's list, and are given only where an element's atoms differ by 0.05 e or more.", "A Bader charge is not an oxidation state: in a salt it's usually smaller, and in an alloy it also counts how the atoms share the space.", "Our own script averages the atoms' charges, and gives any maximum of the density on a bond between two like atoms of a non-metal or metalloid to those atoms.", "The values leave out spin–orbit coupling.", "The remaining notes are on the crystal's structure and ground state.", "The ground state's moments on uranium are the spins alone, without the orbital moments that spin–orbit coupling brings. The real moments on uranium, and their order, may be quite different, or they may vanish.", "In our tests on UO₂, CeO₂ and CeF₃, the gap in r²SCAN+U was about 1 to 3 eV too narrow (against the measured gaps in Chen and Kaltsoyannis, J. Phys. Chem. C 126, 11426, 2022; Lukens et al., Chemical Science, 2023; and Itoh et al., Journal of Luminescence, 2009).", "With spin–orbit coupling a gap in r²SCAN+U is usually too narrow, so it needn't be nearer the real one than the gap without.", "r²SCAN+U can choose the wrong magnetic order, or give one to a crystal that really has none."], "caution": "The crystal's structure or ground state is in some doubt; see the notes after the results.", "values": {"mean_charges_e": {"Rb": 0.92, "U": 3.05, "P": 3.87, "O": -1.46}, "charges_of_unlike_sites_e": {"O1": -1.53, "O2": -1.44}, "mean_basin_volumes_Å3": {"Rb": 28.4, "U": 15.6, "P": 3.0, "O": 18.1}}, "structure": {"cell": {"a": 5.452, "c": 8.292}, "sites": [["Rb", "1a", 0, 0, 0], ["U", "1b", 0, 0, 0.5], ["P", "2d", "1/3", "2/3", 0.271], ["O", "2d", "1/3", "2/3", 0.0931], ["O", "6i", 0.1813, 0.8187, 0.3455]], "relaxed_in": "r²SCAN+U (U = 1 eV on uranium)", "starting_structure": "a calculated one from the Alexandria database"}, "ground_state": {"method": "r²SCAN+U", "program": "our DFT code", "energy_above_hull_meV_per_atom": 11, "magnetic_order": "ferromagnetic", "kind_of_order_is_decided_in_this_method": false}, "notes_on_the_results": {"notes": ["The basins leave out 9% of the cell, where the density is under 0.001 electrons per bohr³.", "The remaining notes are on the crystal's structure and ground state.", "The magnetic order is undecided, since the lowest states are too close to rank with confidence.", "The gap depends on the order: in r²SCAN+U and on the same k-points, another state, with opposed spins and no net moment, has a gap that is 0.06 eV wider."]}, "run_times": {"this_property": ["Our DFT code, r²SCAN+U single point with Bader charges (12 atoms, 240 k-points, spin-polarised): 86 s on 4 vCPUs (Intel Xeon)."]}}